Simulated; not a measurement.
{"formula": "Ni4Pt5Ag", "space_group": "P4/mmm", "property": "optical response and colour of a metal", "method": {"name": "r²SCAN", "program": "dft", "known_error": "In our tests on 21 metals, its reflectance near 633 nm missed the measured one by 4 percentage points in the median, but by 19 to 28 in copper, TiN and AuAl₂, and in an earlier test by 38 in VN."}, "notes": ["The spectrum is that of independent particles, without local fields or spin–orbit coupling. The free electrons' damping isn't calculated, but taken as 0.1 eV. The transitions between bands are smeared by 0.1 eV, and their lifetimes, which would smooth peaks and dips, are left out.", "A reflectance is a flat surface's at normal incidence, and the colour is that of its mirror reflection in daylight. They and ε are means over polarisations. The film is free-standing and has that mean ε, and the sunlight is AM1.5G. The sphere is far smaller than the wavelength, and a value for a range is a mean over photon energy.", "These are the figures of the magnetic order that is given, and can change much with that order. The plasma energy and colour can be far off if the moments are false.", "The lowest plasmon is taken as the first energy at which ε₁ rises through zero with an ε₂ under 2, or under 5 if that zero is sharp.", "The remaining notes are on the crystal's structure and ground state.", "r²SCAN can give a metal moments that are too large, or that the real one lacks, and can choose the wrong order."], "caution": "The crystal's structure or ground state is in some doubt; see the notes after the results.", "values": {"unscreened_plasma_energy_of_free_electrons_eV": 6.16, "least_unscreened_plasma_energy_over_polarisations_eV": 4.69, "polarisation_of_plasmon_and_onset": "across c", "lowest_plasmon_eV": null, "interband_onset_eV": null, "reflectance_percent": {"450 nm": 64, "550 nm": 67, "633 nm": 70, "650 nm": 71}, "permittivity_at_633_nm": {"ε1": -14, "ε2": 21}, "interband_ε2": {"0.5 eV": 94, "0.75 eV": 58, "1 eV": 43, "1.25 eV": 34, "1.5 eV": 30, "2 eV": 20, "3 eV": 11, "5 eV": 5.1}, "plasmonic_quality_−ε1/ε2_at_633_nm": 0.69, "colour_CIELAB": {"L*": 85, "a*": 1, "b*": 2, "C*": 2}, "sunlight_absorbed_by_an_opaque_piece_percent": 27, "daylight_through_a_10_nm_film_percent": 20, "width_of_hyperbolic_range_eV": 0.0, "absorption_of_a_small_sphere_in_water_um2_per_um3": {"400 to 700 nm": 14, "700 to 1350 nm": 3.2}, "mean_interband_ε2_from_800_to_2500_nm": 47}, "structure": {"cell": {"a": 2.73, "c": 18.435}, "sites": [["Ni", "2g", 0, 0, 0.0957], ["Ni", "2g", 0, 0, 0.2884], ["Pt", "1c", 0.5, 0.5, 0], ["Pt", "2h", 0.5, 0.5, 0.1921], ["Pt", "2h", 0.5, 0.5, 0.382], ["Ag", "1b", 0, 0, 0.5]], "relaxed_in": "r²SCAN", "starting_structure": "a calculated one from the Alexandria database"}, "ground_state": {"method": "r²SCAN", "program": "dft", "energy_above_hull_meV_per_atom": 16, "magnetic_order": "ferromagnetic", "kind_of_order_is_decided_in_this_method": false}, "notes_on_the_results": {"notes": ["The free electrons' plasma energy is 6.16 eV (6.8 across c and 4.7 along c). The plasmon is given for light polarised across c, where the crystal conducts best. That polarisation's ε₁ first rises through zero at 7.82 eV, but with an ε₂ of 3.4 that is too damped to count as a plasmon. With such a loss a zero counts only if its width is under a fifth of its energy, and this one's width is more than that energy. That polarisation has no plasmon up to 24 eV.", "For light polarised across c, the ε₂ of the transitions between bands is already over 1 at 0.3 eV, the lowest energy that is looked at, so no onset is given.", "At 633 nm, depending on the polarisation, it reflects 70% across c and 68% along c, a contrast of 3 points by the unrounded values.", "The absorption of a small sphere of it in water has no strong, clear peak between 0.5 and 5 eV, but rises to 100 μm² per μm³ by 5 eV. The sphere's plasmon needs ε₁ near −3.5 and a small ε₂.", "From 6.42 eV to 7.81 eV, ε₁ is negative for one polarisation and positive for another. But to count as hyperbolic it has to be larger in size than ε₂ in both, and no such range is 0.05 eV wide. Within that stretch it comes nearest at 6.96 eV, where ε is −0.84 + 4.3i across c and 0.50 + 3.8i along c.", "The remaining notes are on the crystal's structure and ground state.", "The magnetic order is undecided, since the lowest states are too close to rank with confidence."]}, "run_times": {"this_property": ["r²SCAN single point with independent-particle optics (10 atoms, 676 k-points, 338-point k-mesh for the optics, 187 bands, k·p interpolation between the k-points, spin-polarised): 2.6 min on 16 vCPUs (Intel Xeon)."]}}